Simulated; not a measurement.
{"formula": "Be2Ge2As3P", "space_group": "C2", "property": "surface energy and band edges", "of": {"face": "(1 1 -1)", "terminations": ["P, with BeGe at 0.09 Å beneath it as cut", "BeAs, with GeAs at 0.17 Å beneath it as cut"]}, "method": {"name": "r²SCAN on a slab, with HSE06 for the band edges that are marked so", "program": "our DFT code", "known_error": "In our tests on ten faces, ionisation energies were on average 0.4 eV off in HSE06 and 0.8 in r²SCAN, and up to 1.1 and 1.7 too low (MgO), and seven faces' affinities 0.3 and 0.4 eV off on average, and up to 0.9 and 1.2; the surface energy is untested."}, "notes": ["The band edges are the crystal's own, and leave out the face's states in the gap, which either side may hold.", "The cut breaks 4.9 Ge–As (2.42 to 2.43 Å), 2.5 Be–As (2.25 Å) and 2.5 Be–P (2.18 Å) bonds per nm², for the two new faces together.", "The slab's two sides differ, so its energy and stress are their means, and any pair of numbers is in the order of the terminations.", "The slab is bare and stoichiometric. A learned potential (PET-OMat) chose its cut and starting positions, from which r²SCAN relaxed it, with its middle held. A reconstruction may have been missed."], "values": {"mean_surface_energy_J_per_m2": 0.98, "ionisation_energy_eV": [5.31, 5.18], "electron_affinity_eV": [4.38, 4.25], "ionisation_energy_hse06_eV": [5.5, 5.37], "electron_affinity_hse06_eV": [4.18, 4.05], "empty_surface_states_below_conduction_bottom_eV": 0.51, "mean_tensile_surface_stress_averaged_over_directions_N_per_m": 0.6, "outer_atoms_move_out_from_slab_middle_A": [{"P": 0.02}, {"Be": -0.49, "As": 0.1}]}, "structure": {"cell": {"a": 11.984, "b": 5.35, "c": 5.342, "beta": 116.46}, "sites": [["Be", "4c", 0.1216, 0, 0.8631], ["Ge", "4c", 0.1235, 0.4864, 0.379], ["As", "2a", 0, 0.7696, 0], ["As", "4c", 0.2501, 0.2428, 0.2199], ["P", "2b", 0, 0.2189, 0.5]], "relaxed_in": "r²SCAN", "starting_structure": "a calculated one from the Open Quantum Materials Database", "slab": {"atoms": 40, "thickness_A": 18.9, "surface_cell": {"a": 6.56, "b": 6.56, "gamma": 109.7}}}, "ground_state": {"method": "r²SCAN", "program": "our DFT code", "energy_above_hull_meV_per_atom": 3, "magnetic_order": "none"}, "repeats": [{"of": "a slab", "report": ["VASP repeated this slab, with its atoms where our DFT code left them. Its figures, with our DFT code's in brackets, are: surface energy 0.97 J/m² (0.98 J/m²); surface stress 0.6 N/m (0.6 N/m); ionisation energy 5.31 and 5.18 eV (5.31 and 5.18 eV); electron affinity 4.38 and 4.25 eV (4.38 and 4.25 eV).", "Its runs were for 2 slabs together."]}], "notes_on_the_results": {"notes": ["Another cut of this face gives 0.96 J/m², as the mean of its two sides.", "The remaining notes are on the crystal's structure and ground state.", "At its size, the gap in r²SCAN is typically 20 to 40% too narrow, by our tests, and can be under half the real one."]}, "run_times": {"this_property": ["The learned potential PET-OMat, first guess at the structure, which DFT may not use (8 atoms): 13 s on 4 vCPUs (AMD EPYC).", "The learned potential PET-OMat, screening and relaxations of candidate slabs, 3 runs (at most 128 atoms): from 64 s (1 face) to 4.4 min (15 faces) on 16 vCPUs, summing to 6.6 min.", "Our DFT code, r²SCAN single point, 26 runs: from 16 s (16 atoms, 126 k-points) to 6.0 min (80 atoms, 54 k-points, cell with vacuum) on 16 vCPUs (AMD EPYC), summing to 31 min.", "Our DFT code, r²SCAN single point, 5 runs: from 25 s (8 atoms, 225 k-points) to 33 s (24 atoms, 9 k-points, cell with vacuum) on 4 vCPUs (AMD EPYC), summing to 2.4 min.", "Our DFT code, r²SCAN relaxation in a fixed cell, 8 runs (cell with vacuum): from 24 s (24 atoms, 16 k-points, 5 steps) to 3.9 min (80 atoms, 12 k-points, 6 steps) on 16 vCPUs (AMD EPYC), summing to 10 min.", "Our DFT code, r²SCAN single point with band energies, 4 runs (cell with vacuum): from 78 s (40 atoms, 25 k-points, bands at 20 k-points) to 3.8 min (80 atoms, 15 k-points, bands at 17 k-points) on 16 vCPUs (AMD EPYC), summing to 8.8 min.", "Our DFT code, r²SCAN single point with band energies, 2 runs (8 atoms, bands at 1 k-point): 12 s (5×5×5 k-mesh) and 13 s (135 k-points) on 4 vCPUs (AMD EPYC).", "Our DFT code, HSE06 single point with band energies (8 atoms, 5×5×5 k-mesh, bands at 3 k-points): 44 s on 16 vCPUs (AMD EPYC).", "Our DFT code, HSE06 single point, 4 runs (cell with vacuum): from 7.4 min (24 atoms, 9 k-points) to 1.8 h (48 atoms, 6 k-points) on 16 vCPUs (AMD EPYC), summing to 2.5 h.", "Together these used 56 vCPU-hours.", "These runs were for 6 cuts of its faces together."]}}